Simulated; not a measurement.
{"material": "amorphous SiO₂/largely crystalline HfO₂ with an oxide layer of 75% Ta and 25% Dy", "family": "dipole layers between amorphous silica and largely crystalline hafnia", "design": {"dopant": "Dy", "codopant": "Ta", "share": 75}, "added_cations_1e14_per_cm2": {"Dy": 1.81, "Ta": 5.44}, "method": "Learned potentials made this structure. NEP89 quenched the two films, and PET-MAD relaxed them, and then, with every mass set to 25 u, melted the middle of the stack at 5000 K, held it at 3200 K for 4.5 ps, cooled it to 1400 K in 9 ps and then to 100 K, and relaxed it. r²SCAN in our DFT code at 500 eV (PAW, Γ point, dipole correction) then relaxed it for up to 12 steps, towards 0.12 eV/Å. Atoms tagged 0 stayed where the potentials put them, and those tagged 2 moved as one body. The undoped stacks' and crystalline oxides' values were calculated beforehand in our DFT code, with the same PAW files. A threshold shift is the vacuum step of a blank, which is the same stack with a layer of HfO₂, less this stack's. The learned potential is poor for open 4f shells, so it melted Y in place of Dy, and only the DFT relaxation tells the two apart. There Dy is trivalent, with its 4f electrons held in the core, so their levels are left out of the gap.", "check_against_measurements": "This method missed its check: for six elements, differences between mean shifts were 0.32 V off, where 0.25 was allowed and predicting no change gives 0.44. That supports a large change's direction, and not its size. The other quantities are unchecked. Measured with Dy alone, in other stacks: about −0.25 V from a 1 nm cap, of which an unknown share reached the interface (Van Elshocht et al., Journal of Vacuum Science and Technology B 27, 209, 2009).", "limits": "There is no silicon channel, gate metal or fixed charge, and the layer was put at the interface by hand. The potentials have no explicit long-range electrostatics. PET-MAD's energies favour large dipoles more than r²SCAN's do, so it probably exaggerates differences between layers. The slab's free faces can set its gap. The melt's height is fixed by an assumed volume for each oxide, which the added thickness mostly repeats.", "note": "This is one small glass. Its step scatters from glass to glass by 0.6 to 1.2 V, depending on the layer, so only the mean of many is a prediction. A state's shares are as our DFT code divides it among the atoms, and another division would give other shares.", "caution": "Some of these results are doubtful; see the notes after them.", "zero_of_the_shifts": "The blank only adds HfO₂ to HfO₂, which should shift nothing, yet its vacuum step lies 0.26 ± 0.05 V from that of the stack with no layer, for an unknown cause. So the zero of these shifts is unsure by about that much, and those from the blank were mostly more negative than the measured ones. This layer's mean shift is negative from the blank and positive from the stack with no layer, so the calculation doesn't show which way it moves a threshold.", "threshold_shift_of_all_cells_V": {"mean": -0.129, "standard_error": 0.079, "cells": 127, "mean_from_the_stack_with_no_layer": 0.136}, "r2SCAN": {"vacuum_step_hafnia_less_silica_eV": -1.466, "slab_gap_eV": 3.71, "highest_filled_state_shares": {"Si": 0.0, "O": 0.95, "Hf": 0.04, "Ta": 0.0, "Dy": 0.0}, "lowest_empty_state_shares": {"Si": 0.01, "O": 0.37, "Hf": 0.06, "Ta": 0.56, "Dy": 0.0}, "threshold_shift_V": -0.135, "largest_force_left_eV_per_angstrom": 0.088, "dopants": {"Dy": {"effective_coordination_number": 3.91, "oxygen_bond_angstrom": 2.13, "share_of_its_oxygens_on_Si": 0.5, "share_of_its_oxygens_on_Hf": 0.25}, "Ta": {"effective_coordination_number": 5.25, "oxygen_bond_angstrom": 1.953, "share_of_its_oxygens_on_Si": 0.11, "share_of_its_oxygens_on_Hf": 0.82}}, "Si_O_Si_bridges": 44, "oxygens_on_one_Si": 8, "O_O_bonds": 0}, "structure_from_the_learned_potentials": {"cell_angstrom": [10.5, 10.5, 30.0], "elements": "Si Si Si Si O Si O O O O O O O O Si O Si O O O O Si Si O Si O Si Si O Si O Si O O Si O O Si Si O Si O O O Si O Si O O O O O O O O Si O O O Si O O O O O O Si O O O Si O O O O Hf Hf Hf O O Hf O Hf O Hf O O Hf O O Hf Hf O O Hf Hf O O Hf Hf O O O O Hf O O Hf O Hf O O Hf O O O O O O O Hf O O O O Hf Hf O O O O O Hf Hf O O O O O O O O Hf Hf O Ta Ta Ta O O O Ta O O Ta O Dy O O O O O O Dy O O O Ta O O", "tags": "10110101010010101001100110010000001010010001110011011111001011010101111012222222211112211112212111111122111221212121221211121121221112221212222211111111111111111111111111", "positions_angstrom": [[5.129, 9.803, 11.944], [0.029, 0.477, 6.424], [3.071, 2.628, 11.85], [1.275, 1.116, 10.049], [0.359, 4.674, 5.784], [9.174, 2.47, 11.227], [9.82, 3.483, 7.806], [8.374, 1.149, 11.793], [0.684, 6.24, 7.994], [6.717, 9.511, 11.917], [0.181, 1.954, 5.772], [3.672, 9.9, 8.076], [10.182, 7.619, 10.261], [10.15, 7.222, 5.795], [4.282, 4.085, 9.628], [7.643, 7.976, 5.873], [10.263, 6.253, 9.353], [6.54, 6.491, 7.671], [8.519, 3.264, 5.504], [4.705, 10.231, 10.444], [1.339, 8.612, 12.176], [5.299, 6.483, 8.683], [2.772, 0.63, 7.474], [1.985, 3.842, 11.984], [8.177, 10.076, 11.47], [7.267, 3.893, 7.726], [9.726, 9.904, 8.944], [1.935, 5.095, 10.967], [4.418, 3.445, 8.175], [9.18, 8.419, 6.3], [9.658, 9.838, 5.624], [4.358, 3.107, 6.605], [4.987, 6.878, 5.593], [2.139, 1.494, 8.702], [7.14, 6.786, 14.739], [1.559, 10.446, 6.632], [4.824, 0.388, 13.07], [0.732, 6.16, 6.364], [6.57, 6.749, 6.083], [5.268, 7.993, 9.27], [3.713, 6.039, 6.255], [9.44, 8.628, 7.919], [3.912, 6.239, 7.859], [4.32, 3.036, 10.871], [4.13, 9.134, 9.397], [2.592, 6.378, 11.72], [8.556, 4.02, 8.681], [9.779, 0.637, 7.868], [8.243, 3.483, 16.288], [10.197, 6.68, 12.786], [2.232, 6.563, 5.862], [0.045, 2.067, 10.43], [5.374, 5.297, 9.788], [9.283, 9.162, 12.22], [8.305, 3.2, 10.047], [10.344, 7.979, 11.888], [7.074, 5.351, 5.433], [8.817, 5.601, 9.004], [9.462, 3.38, 12.495], [9.993, 3.36, 6.195], [0.441, 5.238, 10.426], [2.338, 1.28, 11.291], [3.708, 4.437, 5.907], [0.611, 10.132, 9.798], [3.584, 1.677, 6.516], [6.712, 6.085, 16.278], [7.146, 3.866, 6.101], [2.803, 4.715, 9.678], [2.847, 8.393, 10.045], [8.41, 9.947, 9.869], [2.704, 7.988, 11.601], [5.812, 2.971, 5.871], [7.947, 0.668, 16.397], [0.711, 6.66, 24.514], [7.715, 6.66, 24.507], [4.214, 0.041, 23.037], [5.964, 2.706, 24.137], [7.714, 0.043, 23.038], [5.964, 4.176, 22.744], [9.466, 6.704, 22.552], [9.463, 2.705, 24.144], [4.356, 0.026, 20.634], [1.847, 0.648, 16.72], [7.826, 0.179, 20.91], [9.066, 9.188, 16.303], [5.965, 6.704, 22.552], [9.465, 4.176, 22.753], [2.452, 6.34, 20.281], [4.255, 5.477, 20.901], [4.601, 2.834, 20.457], [6.147, 4.037, 16.749], [7.714, 5.291, 23.034], [7.71, 3.853, 24.564], [0.703, 5.546, 20.981], [0.714, 5.293, 23.04], [5.992, 4.434, 20.404], [1.4, 5.188, 16.794], [6.675, 0.175, 18.783], [9.385, 1.889, 20.571], [2.416, 2.484, 20.374], [9.537, 9.683, 18.365], [2.218, 1.851, 18.491], [2.461, 1.456, 22.555], [2.463, 9.429, 22.753], [0.654, 9.159, 19.589], [2.484, 8.447, 20.319], [3.038, 2.221, 16.055], [0.712, 0.043, 23.04], [5.966, 1.453, 22.554], [7.915, 9.124, 19.421], [2.46, 6.707, 22.556], [7.413, 2.799, 20.55], [4.214, 5.292, 23.036], [3.103, 6.961, 18.439], [4.216, 6.658, 24.51], [0.481, 0.291, 20.756], [9.463, 9.428, 22.748], [4.215, 3.851, 24.563], [4.321, 0.236, 17.778], [5.965, 9.425, 22.748], [5.971, 1.293, 20.362], [1.94, 9.456, 17.929], [7.763, 5.353, 20.937], [0.713, 1.41, 24.515], [5.471, 10.417, 15.468], [9.448, 6.451, 20.403], [2.464, 2.705, 24.14], [9.293, 1.984, 18.562], [7.712, 9.102, 24.565], [0.711, 9.103, 24.565], [5.781, 8.196, 19.532], [10.43, 0.345, 16.066], [3.974, 9.099, 18.998], [2.463, 7.955, 24.141], [4.214, 9.1, 24.564], [0.714, 3.853, 24.567], [0.003, 7.853, 16.522], [7.714, 1.41, 24.514], [6.057, 5.23, 18.551], [4.213, 1.409, 24.509], [2.464, 4.178, 22.751], [9.463, 1.456, 22.558], [5.964, 7.954, 24.137], [9.463, 7.954, 24.138], [2.878, 10.465, 15.09], [2.452, 3.682, 17.349], [1.616, 7.063, 17.113], [4.218, 1.328, 14.662], [0.591, 7.058, 19.046], [2.553, 7.46, 15.612], [6.1, 2.524, 18.092], [6.306, 7.16, 17.926], [2.478, 4.247, 19.222], [5.622, 2.363, 15.616], [6.036, 0.829, 17.072], [8.237, 7.965, 14.972], [4.284, 8.543, 14.988], [3.573, 2.543, 13.375], [5.767, 7.338, 14.186], [8.057, 7.043, 18.974], [7.376, 8.698, 17.345], [0.658, 2.696, 16.593], [4.048, 8.574, 12.386], [9.682, 4.96, 13.791], [4.862, 8.111, 17.156], [9.483, 8.41, 20.573], [7.719, 5.48, 14.03], [9.352, 2.05, 16.759], [4.117, 4.364, 16.864], [0.537, 2.926, 20.702]]}, "structure_after_r2SCAN": {"cell_angstrom": [10.5, 10.5, 30.0], "elements": "Si Si Si Si O Si O O O O O O O O Si O Si O O O O Si Si O Si O Si Si O Si O Si O O Si O O Si Si O Si O O O Si O Si O O O O O O O O Si O O O Si O O O O O O Si O O O Si O O O O Hf Hf Hf O O Hf O Hf O Hf O O Hf O O Hf Hf O O Hf Hf O O Hf Hf O O O O Hf O O Hf O Hf O O Hf O O O O O O O Hf O O O O Hf Hf O O O O O Hf Hf O O O O O O O O Hf Hf O Ta Ta Ta O O O Ta O O Ta O Dy O O O O O O Dy O O O Ta O O", "tags": "10110101010010101001100110010000001010010001110011011111001011010101111012222222211112211112212111111122111221212121221211121121221112221212222211111111111111111111111111", "positions_angstrom": [[5.137, 9.735, 11.963], [0.029, 0.477, 6.424], [3.07, 2.588, 11.893], [1.273, 1.108, 10.044], [0.359, 4.674, 5.784], [9.174, 2.461, 11.212], [9.82, 3.483, 7.806], [8.375, 1.142, 11.787], [0.684, 6.24, 7.994], [6.732, 9.477, 11.913], [0.181, 1.954, 5.772], [3.672, 9.9, 8.076], [10.199, 7.607, 10.252], [10.15, 7.222, 5.795], [4.284, 4.064, 9.641], [7.643, 7.976, 5.873], [10.272, 6.235, 9.355], [6.54, 6.491, 7.671], [8.519, 3.264, 5.504], [4.688, 10.199, 10.48], [1.347, 8.57, 12.19], [5.299, 6.483, 8.683], [2.772, 0.63, 7.474], [2.009, 3.828, 12.019], [8.179, 10.069, 11.466], [7.267, 3.893, 7.726], [9.726, 9.904, 8.944], [1.936, 5.058, 10.973], [4.418, 3.445, 8.175], [9.18, 8.419, 6.3], [9.658, 9.838, 5.624], [4.358, 3.107, 6.605], [4.987, 6.878, 5.593], [2.139, 1.494, 8.702], [7.082, 6.505, 14.802], [1.559, 10.446, 6.632], [4.851, 0.301, 13.106], [0.732, 6.16, 6.364], [6.57, 6.749, 6.083], [5.264, 7.994, 9.267], [3.713, 6.039, 6.255], [9.44, 8.628, 7.919], [3.912, 6.239, 7.859], [4.312, 3.024, 10.905], [4.122, 9.128, 9.402], [2.593, 6.344, 11.718], [8.556, 4.02, 8.681], [9.779, 0.637, 7.868], [8.197, 3.155, 16.45], [10.141, 6.676, 12.77], [2.232, 6.563, 5.862], [0.034, 2.054, 10.404], [5.362, 5.292, 9.79], [9.3, 9.165, 12.207], [8.296, 3.199, 10.046], [10.344, 7.969, 11.874], [7.074, 5.351, 5.433], [8.817, 5.601, 9.004], [9.506, 3.369, 12.47], [9.993, 3.36, 6.195], [0.443, 5.211, 10.428], [2.319, 1.265, 11.295], [3.708, 4.437, 5.907], [0.613, 10.121, 9.796], [3.584, 1.677, 6.516], [6.658, 5.791, 16.331], [7.146, 3.866, 6.101], [2.796, 4.677, 9.682], [2.844, 8.375, 10.05], [8.41, 9.946, 9.866], [2.71, 7.951, 11.601], [5.812, 2.971, 5.871], [7.918, 0.342, 16.496], [0.691, 6.351, 24.617], [7.694, 6.351, 24.61], [4.194, -0.268, 23.14], [5.943, 2.397, 24.24], [7.694, -0.266, 23.141], [5.943, 3.867, 22.847], [9.446, 6.396, 22.654], [9.443, 2.396, 24.247], [4.333, -0.274, 20.717], [1.824, 0.38, 16.789], [7.792, -0.137, 21.01], [9.051, 8.877, 16.385], [5.945, 6.395, 22.654], [9.444, 3.868, 22.856], [2.431, 6.03, 20.388], [4.237, 5.178, 21.001], [4.584, 2.532, 20.572], [6.132, 3.745, 16.848], [7.694, 4.982, 23.137], [7.69, 3.544, 24.667], [0.677, 5.26, 21.081], [0.694, 4.984, 23.143], [5.976, 4.14, 20.504], [1.368, 4.869, 16.886], [6.675, -0.114, 18.857], [9.375, 1.578, 20.673], [2.413, 2.176, 20.49], [9.511, 9.353, 18.438], [2.261, 1.558, 18.606], [2.44, 1.148, 22.658], [2.442, 9.12, 22.856], [0.626, 8.847, 19.668], [2.446, 8.141, 20.42], [3.024, 1.963, 16.165], [0.692, -0.266, 23.143], [5.945, 1.144, 22.657], [7.887, 8.824, 19.505], [2.44, 6.398, 22.659], [7.391, 2.488, 20.638], [4.194, 4.983, 23.138], [3.072, 6.663, 18.53], [4.195, 6.349, 24.613], [0.465, -0.031, 20.849], [9.442, 9.119, 22.851], [4.194, 3.542, 24.666], [4.321, -0.078, 17.873], [5.944, 9.116, 22.85], [5.957, 0.989, 20.449], [1.921, 9.191, 18.022], [7.741, 5.059, 21.041], [0.693, 1.102, 24.618], [5.4, 10.195, 15.519], [9.42, 6.163, 20.5], [2.443, 2.396, 24.243], [9.26, 1.624, 18.665], [7.692, 8.793, 24.668], [0.69, 8.794, 24.668], [5.737, 7.898, 19.598], [10.41, 0.029, 16.138], [3.936, 8.801, 19.098], [2.442, 7.647, 24.244], [4.194, 8.791, 24.667], [0.694, 3.544, 24.67], [-0.027, 7.514, 16.591], [7.694, 1.102, 24.617], [6.077, 4.925, 18.644], [4.193, 1.1, 24.612], [2.444, 3.869, 22.854], [9.443, 1.147, 22.66], [5.944, 7.645, 24.24], [9.442, 7.646, 24.24], [2.843, 10.246, 15.13], [2.439, 3.39, 17.488], [1.59, 6.742, 17.204], [4.17, 1.14, 14.713], [0.564, 6.758, 19.126], [2.535, 7.173, 15.719], [6.028, 2.22, 18.175], [6.275, 6.86, 18.0], [2.447, 3.952, 19.361], [5.599, 2.123, 15.674], [6.001, 0.544, 17.147], [8.197, 7.669, 15.048], [4.246, 8.298, 15.078], [3.508, 2.388, 13.435], [5.718, 7.084, 14.247], [8.017, 6.752, 19.078], [7.353, 8.379, 17.421], [0.655, 2.334, 16.77], [4.067, 8.497, 12.39], [9.7, 4.936, 13.774], [4.84, 7.815, 17.211], [9.457, 8.116, 20.67], [7.694, 5.221, 14.078], [9.32, 1.72, 16.861], [4.096, 4.08, 17.016], [0.521, 2.607, 20.803]]}, "notes_on_the_results": {"known_limit": "Where our DFT code holds a lanthanide's 4f shell in the core, it uses pslibrary's PAW files with an added f projector. That projector was set by agreement with VASP, so a repeat in VASP isn't wholly independent. "}, "run_times": ["melt and quench of 2 cells with the learned potential PET-MAD, 64 runs (170 atoms): 2,599 to 6,915 s each on 4 vCPUs (AMD EPYC, Intel Xeon).", "r²SCAN relaxation in our DFT code, 128 runs (170 atoms): 125 to 1,267 s each on 16 vCPUs (AMD EPYC, Intel Xeon).", "HSE06 single point in our DFT code, 4 runs (170 atoms): 543 to 1,200 s each on 16 vCPUs (AMD EPYC, Intel Xeon)."]}